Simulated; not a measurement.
{"step": "cyclo[C(CH2CH3)CH2CH2CH2CH2]* → cyclo[C(CH2CH3)CH2CH2CH2CH]* + H*", "face": "Ni₂Al₃(10-11)", "about": "Part of a network of reactions for the thermal atomic layer deposition of Ni2Al3 on itself. The slab was cut from the crystal at rev-vdW-DF2's lattice (a = 4.023, c = 4.895 Å), and is 8.5 Å thick, with its lowest 56% of atoms held and Al outermost. In rev-vdW-DF2 it had the lowest surface energy of 27 endings of 9 low-index faces that aren't polar, each in its smallest cell, at chemical potentials midway between those of the film's equilibria with its two neighbouring solids. In rev-vdW-DF2's tests of this slab with Cl, CO and an adatom, a finer k-mesh than the energies' moved an energy of adsorption by up to 0.01 eV (0.9%), a wider cell (where the site was the same) by 0.01 eV (0.9%), and more held layers by 0.04 eV (2.9%), where the percentages are of those energies' mean size.", "method": "Plane-wave PAW DFT in our DFT code. rev-vdW-DF2 made the structures and vibrations, from starts that learned potentials proposed, and r²SCAN+rVV10, optB88-vdW and RPBE are single points on those structures. optB88-vdW is close kin to rev-vdW-DF2, so their agreement shows little, and RPBE has no dispersion, so it binds large fragments too weakly. A star marks what is adsorbed. Each fragment is alone in its cell on a clean face, where a film that grows is crowded and rough. Energies are electronic, with no zero-point energy unless they say so. The slab is Al60Ni30, with its lowest 50 atoms held, in a cell of 1.21 nm² by 27.5 Å, with a dipole correction. Its k-mesh is 2×2 shifted for structures and 3×3 for energies, which are extrapolated from a Gaussian smearing of 0.2 eV. Each energy had a search for lower electronic states. rev-vdW-DF2's also tested for a magnet, and the other methods have spin only where it found one. Wavenumbers are with the slab held still, so by the reduced mass the stretch of a bond to one of its atoms is too low, by up to about half where that atom is much the lighter. Reactants and products are each at their lowest found, and apart, from runs that aren't among those timed here. Atoms count as bonded within 1.22 times the sum of their covalent radii plus 0.1 Å, and hollows of different stacking aren't told apart.", "search": "The learned potential PET-MAD began 18 scans and 40 guesses with the bonds half made, and refined the lowest, which it also tried at 24 other places. Another learned potential climbed from 32 copies of the lowest tops. DFT tried 4 of the lowest paths, and a lower one may exist. Moves between sites and conformers are taken to be faster than the step. One calculator jumped between all these structures, which is the likely cause of any warning on its trajectory's energy.", "known_errors": ["Against 15 barriers of small molecules on Ru, Rh, Ir and NiAl, derived from measurements (three are those of functionals that match molecular beams, one of them RPBE), the mean absolute error was 0.41 eV (46% of the mean size) in rev-vdW-DF2, 0.50 (55%) in r²SCAN+rVV10, 0.35 (39%) in optB88-vdW and 0.16 (18%) in RPBE. On average rev-vdW-DF2 put the 7 from the gas 0.56 eV (77%) too low, the 5 splittings on the surface 0.29 eV (31%) too low and the 3 recombinations 0.28 eV (22%) too high. In rev-vdW-DF2, 29 differences between them of over 0.2 eV (0.87 on average) were 58% off, and 86% had the right sign. So rev-vdW-DF2 missed our pass mark (0.2 eV and 25%, with differences under 50% off and 85% right in sign). RPBE met it. Trends between faces are barely tested. No measured case had a halogen, a precursor or a large ligand, or was on Mo or a silicide.", "A random 162 steps were searched again on PET-MAD alone, about three times as hard and from another seed. In rev-vdW-DF2 its top was over 0.1 eV lower (about 14% of a typical barrier) in 24, and that much higher in 11. Only 10 of the lower ones were converged saddles that lead to the products, and those were at most 0.5 eV lower.", "As a test of the program alone, VASP made r²SCAN+rVV10 single points on the same structures for 1099 steps of smaller fragments without spin. Its barriers differed from our DFT code's by a mean 0.004 eV (0.6% of their mean size), and by at most 0.03."], "outcome": "The top is a saddle that was converged on DFT's forces, with a negative curvature along its mode. DFT relaxations from its two sides gave the structures before and after it. Those could stop at 0.05 eV/Å, so either may be a shelf and no true minimum.", "top_above_the_reactants_eV": {"rev-vdW-DF2": 1.07, "r²SCAN+rVV10": 1.17, "optB88-vdW": 1.06, "RPBE": 1.05, "range": "0.12 eV, 11% of their mean size (0.11 eV without RPBE)"}, "reaction_energy_eV": {"rev-vdW-DF2": -0.36, "r²SCAN+rVV10": -0.34, "optB88-vdW": -0.42, "RPBE": -0.24, "range": "0.18 eV, 53% of their mean size (0.08 eV without RPBE)", "signs": "agree"}, "rates": {"about": "By transition-state theory, at kT/h over the highest in free energy of the top and the two sides, with no tunnelling, diffusion or count of equivalent paths. Where two fragments meet, a constant is per site, and is to be multiplied by both coverages. The adsorbate's atoms vibrate harmonically on a rigid slab, with imaginary modes and those under 50 cm⁻¹ raised to that, which understates the entropy of what is loosely bound.", "°C": [200, 300, 400], "forward": {"rev-vdW-DF2_zero_point_change_to_the_top_eV": -0.15, "rev-vdW-DF2_prefactor_over_the_top_at_300_°C_per_s": "1.3e+13", "log10_rate_constant_per_s": {"rev-vdW-DF2": [3.2, 5.0, 6.3], "r²SCAN+rVV10": [2.1, 4.1, 5.5], "optB88-vdW": [3.3, 5.1, 6.4], "RPBE": [3.5, 5.2, 6.5], "range": [1.4, 1.1, 1.0], "range_without_RPBE": [1.2, 1.0, 0.9]}}, "backward": {"rev-vdW-DF2_zero_point_change_to_the_top_eV": 0.02, "rev-vdW-DF2_prefactor_over_the_top_at_300_°C_per_s": "2.7e+13", "log10_rate_constant_per_s": {"rev-vdW-DF2": [-2.0, 0.7, 2.6], "r²SCAN+rVV10": [-2.9, 0.0, 2.0], "optB88-vdW": [-2.6, 0.3, 2.3], "RPBE": [-0.5, 2.0, 3.7], "range": [2.4, 2.0, 1.7], "range_without_RPBE": [0.9, 0.7, 0.6]}}}, "in_rev-vdW-DF2": {"apart": {"cyclo[C(CH2CH3)CH2CH2CH2CH2]*": "C to 1 Al", "cyclo[C(CH2CH3)CH2CH2CH2CH]*": "C to 1 Al (×2)", "H*": "H to 1 Al"}, "along_the_path": {"before": {"eV_against_the_top_on_the_structures_mesh": -1.08, "parting_C18–H20_Å": 1.12, "bonded": "C to 1 Al"}, "top": {"eV_against_the_top_on_the_structures_mesh": 0.0, "parting_C18–H20_Å": 1.85, "bonded": "C to 1 Al; H to 1 Al"}, "after": {"eV_against_the_top_on_the_structures_mesh": -0.53, "parting_C18–H20_Å": 3.06, "bonded": "H to 1 Al"}}, "at_the_top": {"bonds_to_the_slab_Å": {"C8–Al(s)": [2.49], "H20–Al(s)": [1.65]}, "own_bonds_Å": {"C1–C5": 1.53, "C5–C8": 1.52, "C8–C9": 1.54, "C9–C12": 1.53, "C12–C15": 1.54, "C8–C18": 1.4, "C15–C18": 1.5}, "bader_charge_e": -0.86, "bader_charges_e": {"C1": 0.03, "C5": 0.05, "C8": -0.28, "C9": 0.03, "C12": 0.04, "C15": 0.04, "C18": -0.03}, "work_function_eV": {"clean": 3.87, "with_it": 3.33}, "largest_move_of_a_slab_atom_Å": 0.31, "wavenumbers_cm-1": "418i 42 52 61 90 119 134 167 202 219 277 318 356 472 552 574 638 767 792 829 852 898 920 928 937 997 1016 1031 1044 1092 1111 1175 1193 1213 1248 1261 1265 1282 1303 1352 1391 1404 1408 1421 1435 1442 1449 1621 2822 2865 2888 2899 2904 2928 2942 2965 2997 3005 3011 3079", "structure_Å": "C1 0.00 0.00 4.20; H2 0.62 -0.91 4.19; H3 -0.93 -0.23 4.75; H4 0.54 0.77 4.77; C5 -0.30 0.45 2.77; H6 -0.80 -0.39 2.25; H7 0.65 0.63 2.24; C8 -1.19 1.69 2.69; C9 -0.65 3.02 3.25; H10 -0.16 2.82 4.22; H11 0.09 3.51 2.60; C12 -1.92 3.86 3.46; H13 -2.17 4.39 2.52; H14 -1.81 4.63 4.24; C15 -3.01 2.82 3.76; H16 -4.03 3.15 3.48; H17 -3.04 2.60 4.85; C18 -2.53 1.58 3.06; H19 -3.01 0.62 3.22; H20 -3.85 1.61 1.75; Al(s) -1.30 2.04 0.23; Al(s) -4.17 1.28 0.18"}}, "run_times": ["a search for a fragment's poses with the learned potential PET-MAD (110 atoms): 1,193 s on 16 vCPUs (Intel Xeon).", "a search for a step's saddles with the learned potential PET-MAD (110 atoms): 1,506 s on 16 vCPUs (AMD EPYC).", "rev-vdW-DF2 search for a saddle and its ends in our DFT code, with the learned potential PET-MAD choosing the steps, 2 runs (110 atoms): 391 to 1,254 s each on 16 vCPUs (AMD EPYC).", "rev-vdW-DF2 relaxation of a slab in our DFT code (90 atoms): 31 s on 16 vCPUs (AMD EPYC).", "rev-vdW-DF2 single point on a slab in our DFT code, with a search for lower electronic states, 3 runs (90 to 110 atoms): 22 to 587 s each on 16 vCPUs (AMD EPYC, Intel Xeon).", "r²SCAN+rVV10 single point on a slab in our DFT code, with a search for lower electronic states, 2 runs (90 to 110 atoms): 209 to 210 s each on 16 vCPUs (Intel Xeon).", "optB88-vdW single point on a slab in our DFT code, with a search for lower electronic states, 2 runs (90 to 110 atoms): 48 to 123 s each on 16 vCPUs (AMD EPYC, Intel Xeon).", "RPBE single point on a slab in our DFT code, with a search for lower electronic states, 2 runs (90 to 110 atoms): 173 to 205 s each on 16 vCPUs (Intel Xeon).", "searches for saddles and their ends with a learned potential, and not DFT (110 atoms): 24 s on one shared H100.", "rev-vdW-DF2 force constants of an adsorbate by finite differences in our DFT code, 4 runs (110 atoms): 426 to 1,204 s each on 16 vCPUs (AMD EPYC, Intel Xeon)."]}